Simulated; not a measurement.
{"title": "an adsorbed Co atom taking I from the terrace, and leaving as CoI, on Co(0001) with 1 I on the cell's terrace", "sort": "a metal adatom's uptake of a ligand, and its desorption", "process": "chemical etching, by neutral molecules or atoms in a vacuum, with no ions, light or solvent", "equation": "*Co + *I → CoI(g)", "notation": "A star marks an atom or group that is bound to the metal, and (g) one molecule in the gas. The adatom is written with every ligand that touches it, whether or not that also touches the terrace.", "surface": "Co(0001), with one Co adatom as *Co, and 1 further I on the terrace in each cell (1.2 per nm²). A learned potential relaxed 204 arrangements, and DFT 3 of the lowest that have just those ligands on the adatom, a further I near it and a whole terrace. The lowest that kept those ligands and the terrace in DFT is used, and another form may be lower.", "series": [{"series": "A metal's adatom takes a ligand from the terrace and desorbs (the element that it takes: I; the atoms of that element that it already has: 0; its other ligands, which are O atoms: 0; the atoms of that element on the cell's terrace: 1)", "what_changes": "the metal and its face", "here": "Co on Co(0001)"}, {"series": "A metal's adatom takes a ligand from the terrace and desorbs (the metal and its face: Co on Co(0001); the atoms of that element that it already has: 0; its other ligands, which are O atoms: 0; the atoms of that element on the cell's terrace: 1)", "what_changes": "the element that it takes", "here": "I"}, {"series": "A metal's adatom takes a ligand from the terrace and desorbs (the metal and its face: Co on Co(0001); the element that it takes: I; its other ligands, which are O atoms: 0; the atoms of that element on the cell's terrace: 1)", "what_changes": "the atoms of that element that it already has", "here": 0}], "method": {"slab": "The slab was cut from the bulk crystal, with 4 atomic layers. The lowest 2 are held at the bulk's places. For this record DFT relaxed all but the 32 held atoms of the slab's 66 (Co₆₅I), in a periodic cell of 9.85 by 9.85 Å at 120° (0.84 nm²) that is 20 Å high.", "dft": "Plane-wave PAW DFT, with a cutoff of 510 eV (around which the plane waves fade out), a 3×3 mesh of k-points shifted from Γ by 0.5 and 0.5 of a step, Gaussian smearing of 0.2 eV and a dipole correction. Each gas is one molecule in a box, at the same cutoff. Structures were converged on r²SCAN+rVV10's own forces, to 0.03 eV/Å unless a doubt says otherwise, by our optimiser, in which a learned potential only chooses the next point. Each energy is then a single point with a search for lower electronic states, magnetic ones included. That search keeps the metal's magnetic order.", "search": "Paths were searched with the potential PET-OMat (PET-OMat-S 1.0, learned from PBE with spin), with D3(BJ) added. From 2 choices of reacting atoms it relaxed 96 poses with the bonds half made, tried to climb from 3 of them to saddles, and drove the bonds from 10 other starts, and found 10 paths, repeats included. The choices were of these sorts: with I pulled along the terrace; with I pulled off the terrace. 5 of the lowest paths were then tried in DFT. The record gives the lowest, preferring those without side reactions. Each saddle has a negative curvature in DFT, and was followed down on both sides. A lower path, or another reaction altogether, may exist. Beside those counts, a second search from 23 new starts, with another learned potential, offered DFT one further path. The path that is given came from it. The path leaves out a move of over 1 Å on the terrace. So a learned potential tried 217 hops, turns and uptakes, in search of a whole route, with any minima that the terrace's symmetry or an exchange of like atoms relates taken as one. DFT sized 1 route, by a few steps of relaxation at new minima, and across the proposed modes of new saddles.", "zero_point_terms": "They are harmonic, from the vibrations of 8 atoms at and around the reacting bonds, with all the others held.", "warnings": "The optimiser's points go through the program's interface for dynamics, which can warn of a trajectory's energy whenever the search jumps to an unrelated structure. A real change of electronic state at a given structure shows against its single point, and is then listed as a doubt."}, "known_errors": ["This sort of step hasn't been checked against measurements. In a related check of 14 measured bonds of H, O, Cl and I atoms to metals, r²SCAN+rVV10 overbound by a mean 12% (28% in the four with a halogen), where RPBE erred by 5%.", "In 25 such steps whose site and path were searched again, from other seeds and harder, the barrier moved by a mean 0.09 eV (16%). It fell by 0.1 to 0.2 eV in four, and rose by 0.1 to 0.5 eV in six. ", "Energies are electronic ones, extrapolated to no smearing, with no zero-point, thermal or entropy terms and no spin–orbit coupling. They hold for this slab and coverage, and the slab's size wasn't varied for this case.", "The adatom stands for one that a step edge, an ion or earlier etching has supplied, and the cost of making it isn't included. Real metals often etch through a thicker reacted layer, or as dimers and trimers, which weren't calculated."], "doubts": ["The leaving molecule has an open shell, for which semilocal DFT without spin–orbit coupling is less sure. That bears only on the energies to the gas."], "reacting_bonds": {"mechanism_searched": "The adatom binds one more I, which may also stay bound to the terrace. The path ends at the adsorbed CoI, if that has a minimum, and the desorption is then given only as an energy.", "bonds_to_form": ["Co65–I66"], "bonds_free_to_break_or_stay": ["Co63–I66", "Co64–I66"]}, "outcome": "One saddle was found on the path. The step's largest rise is from the surface before the step to the products apart. The barrier counts from before a move of 1.3 Å to the path's start, whose own saddle wasn't located. At the path's end the new ligand is on 2 terrace atoms.", "values": [{"quantity": "barrier", "definition": "The energy of the saddle less that of the surface before the step. The path itself starts 0.13 eV above the latter, and no saddle between those two was converged.", "eV": {"r²SCAN+rVV10": 0.16, "rev-vdW-DF2": 0.18, "RPBE": 0.13}, "agreement": "The slab's 2 methods with dispersion span 0.02 eV, or 12% of r²SCAN+rVV10's value.", "zero_point_term_to_add_eV": {"r²SCAN+rVV10": -0.01}}, {"quantity": "reverse barrier", "definition": "The energy of the saddle less that of the path's end.", "eV": {"r²SCAN+rVV10": 0.14, "rev-vdW-DF2": 0.02, "RPBE": 0.06}, "agreement": "The slab's 2 methods with dispersion span 0.12 eV, or 86% of r²SCAN+rVV10's value.", "zero_point_term_to_add_eV": {"r²SCAN+rVV10": 0.0}}, {"quantity": "largest rise", "definition": "Each method's own largest rise from one state to a later one, between the reactants and the products, among the states that it calculated. In r²SCAN+rVV10 it's from the surface before the step to the products apart.", "eV": {"r²SCAN+rVV10": 4.16, "rev-vdW-DF2": 4.22, "RPBE": 3.02}, "agreement": "The slab's 2 methods with dispersion span 0.06 eV, or 1% of r²SCAN+rVV10's value.", "zero_point_term_to_add_eV": {"r²SCAN+rVV10": -0.03}}, {"quantity": "reaction energy", "definition": "The energy of the products apart less that of the surface before the step. It's negative where the step releases energy. The surface after was relaxed from this path's end, and may not be in its lowest form.", "eV": {"r²SCAN+rVV10": 4.16, "rev-vdW-DF2": 4.22, "RPBE": 3.02}, "agreement": "The slab's 2 methods with dispersion agree on the sign, and span 0.06 eV, or 1% of r²SCAN+rVV10's value. RPBE, without dispersion, has the same sign as r²SCAN+rVV10.", "zero_point_term_to_add_eV": {"r²SCAN+rVV10": -0.03}}, {"quantity": "reaction energy before anything leaves", "definition": "The energy of the path's end less that of the surface before the step. The path's end may not be the adsorbed product's lowest form.", "eV": {"r²SCAN+rVV10": 0.02, "rev-vdW-DF2": 0.16, "RPBE": 0.07}, "agreement": "The slab's 2 methods with dispersion agree on the sign, and span 0.14 eV.", "zero_point_term_to_add_eV": {"r²SCAN+rVV10": -0.01}}, {"quantity": "desorption energy of what leaves", "definition": "The energy of the products apart less that of the path's end. It includes the surface's relaxation afterwards, and no barrier to it was searched for. The path's end may not be the adsorbed product's lowest form.", "eV": {"r²SCAN+rVV10": 4.13, "rev-vdW-DF2": 4.06, "RPBE": 2.95}, "agreement": "The slab's 2 methods with dispersion agree on the sign, and span 0.07 eV, or 2% of r²SCAN+rVV10's value. RPBE, without dispersion, has the same sign as r²SCAN+rVV10.", "zero_point_term_to_add_eV": {"r²SCAN+rVV10": -0.02}}], "rate_constants": {"about": "log₁₀ of rates in s⁻¹ over one saddle at one site, by harmonic transition-state theory. Each takes its method's energies, and r²SCAN+rVV10's quantum vibrations of the atoms that the zero-point terms cover, with those under 50 cm⁻¹ raised to that. The spread is that of the methods with dispersion. It isn't the whole error, since tunnelling, other paths, anharmonic motion and the other atoms' entropy are left out. None is given where a barrier is too low for the theory, or from a molecule that the method binds by under 3kT. They haven't been checked against measurements, and aren't rates of growth or etching.", "tables": [{"of": "From the surface before the step over the saddle. The products lie above this saddle, so the whole step can be far slower.", "rates": [{"celsius": 25, "log10_per_second": {"r²SCAN+rVV10": 9.8, "rev-vdW-DF2": 9.5, "RPBE": 10.4}, "spread_in_decades": 0.3}, {"celsius": 250, "log10_per_second": {"r²SCAN+rVV10": 10.9, "rev-vdW-DF2": 10.8, "RPBE": 11.3}, "spread_in_decades": 0.1}, {"celsius": 600, "log10_per_second": {"r²SCAN+rVV10": 11.6, "rev-vdW-DF2": 11.5, "RPBE": 11.8}, "spread_in_decades": 0.1}]}, {"of": "Backwards from the path's end over the saddle.", "rates": [{"celsius": 25, "log10_per_second": {"r²SCAN+rVV10": 9.9, "rev-vdW-DF2": null, "RPBE": 11.3}}, {"celsius": 250, "log10_per_second": {"r²SCAN+rVV10": 10.9, "rev-vdW-DF2": null, "RPBE": 11.7}}, {"celsius": 600, "log10_per_second": {"r²SCAN+rVV10": 11.5, "rev-vdW-DF2": null, "RPBE": 12.0}}]}]}, "notes": ["A separate search found no form of the adsorbed product that lies more than 0.05 eV below the path's end in r²SCAN+rVV10."], "states": {"about": "All of these are r²SCAN+rVV10's, unless a key names another method. An atom's number is its place in the cell, and a bonded neighbour is any atom within about 1.3 times the sum of the covalent radii, which at a saddle can be a mere contact. Energies count from the surface before the step, with any arriving gas far away. An imaginary wavenumber is from DFT's curvature along a direction that the optimiser's model gave, so its size is a lower limit. Atoms' moments are Hirshfeld's. Where a molecule has no bound empty level, its LUMO is a state of its box. A d band's centre is taken from 10 eV below the Fermi level to 5 eV above. The dipole is the whole cell's, and is positive where its positive end is on top.", "in_order": [{"state": "the surface before the step", "is": "a minimum", "energy_eV": 0.0, "lengths_Å": {"Co65–I66": 4.95, "Co63–I66": 2.64, "Co64–I66": 2.64}, "bonded_neighbours_Å": {"Co63": "9 Co at 2.40 to 2.54, I66 2.64", "Co64": "9 Co at 2.41 to 2.54, I66 2.64", "Co65": "Co55 2.25, Co51 2.25, Co56 2.27", "I66": "Co64 2.64, Co63 2.64, Co59 2.65"}, "bader_charges_e": {"Co63": 0.06, "Co64": 0.04, "Co65": 0.1, "I66": -0.34}, "moments_muB": {"cell": 117.43, "Co63": 1.77, "Co64": 1.75, "Co65": 2.32, "I66": 0.09}, "work_function_eV": 4.36, "d_band_centres_from_the_fermi_level_eV": {"Co63": -1.85, "Co64": -1.82, "Co65": -2.1}, "cell's_moment_by_method_muB": {"r²SCAN+rVV10": 117.4, "rev-vdW-DF2": 108.4, "RPBE": 109.5}, "dipole_e_Å": 0.37}, {"state": "the path's start", "is": "a minimum", "energy_eV": 0.13, "lengths_Å": {"Co65–I66": 3.96, "Co63–I66": 2.66, "Co64–I66": 2.62}, "other_bonds_since_the_reactants": "Co52–I66 formed, and Co59–I66 parted"}, {"state": "the saddle", "is": "a saddle", "energy_eV": 0.16, "lengths_Å": {"Co65–I66": 3.31, "Co63–I66": 2.69, "Co64–I66": 2.69}, "angles_deg": {"Co63–I66–Co65": 76, "Co64–I66–Co65": 107}, "imaginary_wavenumber_per_cm": 42, "bonded_neighbours_Å": {"Co63": "9 Co at 2.42 to 2.51, I66 2.69", "Co64": "9 Co at 2.40 to 2.53, I66 2.69", "Co65": "Co51 2.21, Co56 2.22, Co55 2.53, Co52 2.66", "I66": "Co52 2.68, Co63 2.69, Co64 2.69"}, "bader_charges_e": {"Co63": 0.05, "Co64": 0.04, "Co65": 0.14, "I66": -0.37}, "moments_muB": {"cell": 117.47, "Co63": 1.77, "Co64": 1.77, "Co65": 2.28, "I66": 0.07}, "work_function_eV": 4.41, "dipole_e_Å": 0.34, "other_bonds_since_the_reactants": "Co52–Co65 and Co52–I66 formed, and Co59–I66 parted"}, {"state": "the path's end", "is": "a minimum", "energy_eV": 0.02, "lengths_Å": {"Co65–I66": 2.67, "Co63–I66": 2.71, "Co64–I66": 2.73}, "bonded_neighbours_Å": {"Co63": "9 Co at 2.45 to 2.52, I66 2.71", "Co64": "9 Co at 2.42 to 2.51, I66 2.73", "Co65": "Co52 2.24, Co51 2.25, Co56 2.43, I66 2.67", "I66": "Co65 2.67, Co63 2.71, Co64 2.73"}, "bader_charges_e": {"Co63": 0.07, "Co64": 0.04, "Co65": 0.21, "I66": -0.36}, "moments_muB": {"cell": 117.39, "Co63": 1.8, "Co64": 1.76, "Co65": 2.14, "I66": 0.07}, "work_function_eV": 4.49, "dipole_e_Å": 0.31, "other_bonds_since_the_reactants": "Co52–Co65 formed, and Co55–Co65 and Co59–I66 parted"}, {"state": "the surface after the step", "is": "a minimum", "bonded_neighbours_Å": {"Co63": "9 Co at 2.39 to 2.46", "Co64": "9 Co at 2.39 to 2.47"}, "bader_charges_e": {"Co63": -0.02, "Co64": -0.02}, "moments_muB": {"cell": 114.57, "Co63": 1.8, "Co64": 1.8}, "work_function_eV": 5.11, "cell's_moment_by_method_muB": {"r²SCAN+rVV10": 114.6, "rev-vdW-DF2": 106.6, "RPBE": 107.5}, "dipole_e_Å": 0.02}, {"state": "the leaving gas", "is": "a molecule of CoI", "lengths_Å": {"Co65–I66": 2.36}, "bonded_neighbours_Å": {"Co65": "I66 2.36", "I66": "Co65 2.36"}, "bader_charges_e": {"Co65": 0.41, "I66": -0.41}, "moments_muB": {"molecule": 2.0, "Co65": 1.95}, "homo_lumo_gap_eV": {"r²SCAN+rVV10": 1.52}}]}, "structures": {"about": "Positions in Å of the reacting groups and the atoms that hold them, with the vacuum along +z. The minima and saddles are r²SCAN+rVV10's. The slab is periodic in its plane, so two bonded atoms may be printed a cell apart.", "the path's start": "Co51 -1.25 4.93 11.99; Co52 -2.44 7.10 12.10; Co55 1.27 4.95 12.01; Co56 0.00 7.16 11.98; Co63 -3.70 4.96 12.04; Co64 -4.95 7.12 12.03; Co65 0.01 5.71 13.71; I66 -3.84 6.38 14.28", "the saddle": "Co51 -1.25 4.88 11.91; Co52 -2.39 7.09 12.17; Co55 1.19 5.00 12.11; Co56 0.04 7.18 11.94; Co63 -3.71 4.96 12.05; Co64 -4.92 7.11 12.05; Co65 -0.53 5.96 13.70; I66 -3.75 6.35 14.35", "the path's end": "Co51 -1.20 4.90 11.94; Co52 -2.51 7.18 11.92; Co55 1.22 4.99 12.01; Co56 -0.01 7.11 12.09; Co63 -3.66 4.97 12.13; Co64 -4.93 7.13 12.07; Co65 -1.58 6.22 13.72; I66 -4.13 6.20 14.50"}, "run_times": ["search for an adatom's site with the learned potential PET-OMat and D3(BJ), 2 runs (66 atoms): 77 to 104 s each on 16 vCPUs (AMD EPYC, Intel Xeon).", "r²SCAN+rVV10 relaxation, with the learned potential PET-OMat choosing the steps, 9 runs (64 to 66 atoms): 346 to 1,341 s each on 16 vCPUs (AMD EPYC, AMD EPYC 9755, Intel Xeon).", "r²SCAN+rVV10 single point, with a search for lower electronic states, 11 runs (64 to 66 atoms): 321 to 803 s each on 16 vCPUs (AMD EPYC, Intel Xeon).", "r²SCAN+rVV10 relaxations of a molecule in the DFT code, from several shapes and spins (2 atoms): 350 s on 8 vCPUs (AMD EPYC).", "search for the step's paths with the learned potential PET-OMat and D3(BJ) (66 atoms): 197 s on 16 vCPUs (Intel Xeon).", "starts for a second search with the learned potential PET-OMat and D3(BJ) (66 atoms): 97 s on 8 vCPUs (Intel Xeon).", "searches for saddles and their ends with a learned potential, and not DFT, 6 runs (66 atoms): 10 to 49 s each on one shared H100.", "single points on a second search's paths with the learned potential PET-OMat and D3(BJ) (66 atoms): 15 s on 4 vCPUs (Intel Xeon).", "r²SCAN+rVV10 search for saddles and their ends in the DFT code, with the learned potential PET-OMat choosing the steps (66 atoms): 2,695 s on 16 vCPUs (AMD EPYC).", "r²SCAN+rVV10 relaxation of a molecule in the DFT code, with the learned potential PET-MAD choosing the steps, 3 runs (2 atoms): 166 to 1,425 s each on 8 vCPUs (Intel Xeon).", "r²SCAN+rVV10 single point of a molecule in the DFT code, with a search for lower electronic states, 3 runs (2 atoms): 84 to 322 s each on 8 vCPUs (Intel Xeon).", "rev-vdW-DF2 single point of a molecule in the DFT code, with a search for lower electronic states (2 atoms): 100 s on 8 vCPUs (Intel Xeon).", "RPBE single point of a molecule in the DFT code, with a search for lower electronic states (2 atoms): 55 s on 8 vCPUs (Intel Xeon).", "rev-vdW-DF2 single point, with a search for lower electronic states, 2 runs (66 atoms): 286 to 318 s each on 16 vCPUs (Intel Xeon).", "RPBE single point, with a search for lower electronic states, 2 runs (66 atoms): 146 to 209 s each on 16 vCPUs (Intel Xeon).", "rev-vdW-DF2 single points on 3 structures in the DFT code, with a search for lower electronic states (66 atoms): 358 s on 16 vCPUs (AMD EPYC).", "RPBE single points on 3 structures in the DFT code, with a search for lower electronic states (66 atoms): 363 s on 16 vCPUs (AMD EPYC).", "r²SCAN+rVV10 force constants by finite differences in the DFT code, 4 runs (64 to 66 atoms): 1,355 to 4,465 s each on 16 vCPUs (AMD EPYC, Intel Xeon).", "r²SCAN+rVV10 force constants by finite differences in the DFT code (2 atoms): 281 s on 8 vCPUs (Intel Xeon).", "relaxations with a learned potential, and not DFT (66 atoms): 1 s on one shared H100.", "r²SCAN+rVV10 rough relaxation of a proposed saddle across its mode in the DFT code, with the learned potential PET-OMat choosing the steps, 5 runs (66 atoms): 511 to 668 s each on 16 vCPUs (AMD EPYC 9755, Intel Xeon 6975P-C).", "r²SCAN+rVV10 rough relaxation of a proposed minimum in the DFT code, with the learned potential PET-OMat choosing the steps, 4 runs (66 atoms): 566 to 596 s each on 16 vCPUs (AMD EPYC 9755)."]}